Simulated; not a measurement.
{"formula": "Mn3Ge5", "space_group": "P-4n2", "property": "surface energy and work function", "of": {"face": "(1 0 0)", "termination": "Ge, with Ge at 0.20 Å and 3 Ge at 0.38 Å beneath it as cut"}, "method": {"name": "r²SCAN on a slab", "program": "dft"}, "notes": ["The cut breaks 24.2 Mn–Ge (2.44 to 2.68 Å) and 4.8 Ge–Ge (2.76 to 2.82 Å) bonds per nm², for the two new faces together.", "The slab is bare and stoichiometric. A learned potential (PET-OMat) chose its cut and starting positions, from which r²SCAN relaxed it, with its middle held.", "The remaining notes are on the crystal's structure and ground state.", "r²SCAN can give a metal moments that are too large, or that the real one lacks, and can choose the wrong order."], "caution": "Some of these results are doubtful; see the notes after them.", "structure": {"cell": {"a": 5.827, "c": 14.184}, "sites": [["Mn", "2a", 0, 0, 0], ["Mn", "2c", 0, 0.5, 0.25], ["Mn", "4e", 0, 0, 0.3316], ["Mn", "4h", 0, 0.5, 0.5858], ["Ge", "4f", 0.3252, 0.1748, 0.25], ["Ge", "8i", 0.1625, 0.2683, 0.4503], ["Ge", "8i", 0.163, 0.8028, 0.1499]], "relaxed_in": "r²SCAN", "starting_structure": "a calculated one from the Materials Project", "slab": {"atoms": 64, "thickness_A": 11.7, "surface_cell": {"a": 5.83, "b": 14.18, "gamma": 90.0}}}, "values": {"surface_energy_J_per_m2": null, "work_function_eV": null}, "ground_state": {"method": "r²SCAN", "program": "dft", "energy_above_hull_meV_per_atom": 151, "magnetic_order": "ferrimagnetic"}, "notes_on_the_results": {"notes": ["The slab, or the cell that it's set against, may not have kept the crystal's state of spins and orbitals. So its figures are unreliable, and none is given as a value."], "on_the_method": {"known_error": "None applies, since it gives no value."}}, "run_times": {"this_property": ["The learned potential PET-OMat, first guess at the structure, which DFT may not use (32 atoms): 9 s on 4 vCPUs (Intel Xeon).", "The learned potential PET-OMat, screening and relaxations of candidate slabs, 3 runs (at most 96 atoms): from 74 s (1 face) to 2.8 min (8 faces) on 16 vCPUs (AMD EPYC), summing to 5.2 min.", "r²SCAN relaxation in a fixed cell, 5 runs (spin-polarised, cell with vacuum): from 3.0 min (32 atoms, 49 k-points, 7 steps) to 17 min (96 atoms, 14 k-points, 6 steps) on 16 vCPUs, summing to 42 min.", "r²SCAN single point, 10 runs (spin-polarised): from 1.9 min (64 atoms, 245 k-points) to 16 min (96 atoms, 30 k-points, cell with vacuum) on 16 vCPUs, summing to 49 min.", "r²SCAN relaxation in a fixed cell (64 atoms, 25 k-points, spin-polarised, cell with vacuum, 9 steps): 5.0 min on 16 vCPUs (AMD EPYC).", "Together these used 27 vCPU-hours.", "These runs were for 6 cuts of its faces together."]}}